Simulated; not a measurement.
{"formula": "CaZn(CO3)2", "space_group": "R-3", "property": "point defect", "of": {"defect": "La on Ca's site"}, "method": {"name": "HSE06 supercell at one k-point, with the atoms held where r²SCAN left them after a search in PBEsol, and corrected for its size", "program": "VASP 6.6.1, with our DFT code for the band gap and the permittivities, and pydefect 0.10.1 for the correction"}, "notes": ["Charges from +1 to −1 were calculated, in a supercell of 80 atoms whose images lie 9.6 Å apart. There, at one mean-value k-point, away from Γ, VASP relaxed ten defect structures with PBEsol, and then, with r²SCAN, the best at each charge that the defect held. A relaxation stops, often at its first step in the second functional, once it is predicted to gain under 4 meV more in the first or 8 meV in the second, and that gain is counted. One that runs out of steps may have up to 50 meV left. The size correction (after Kumagai and Oba) uses a static permittivity of 8.0 to 9.9 by axis.", "Where La has a partly filled d or f shell, its levels are less sure, since its structures and spins come from semilocal functionals, and a hybrid too can misplace such a shell.", "This La has its usual valence at a charge of +1, so at −1 the last electrons may be trapped on the host's atoms beside it. Only the nearest neighbours are listed, so longer bonds may be left out.", "The remaining notes are on the crystal's structure and ground state.", "The gap in r²SCAN is typically 20 to 30% too narrow, by our tests."], "caution": "Some of these results are doubtful; see the notes after them.", "values": {"host_band_gap_eV": 6.18, "stable_charges": [1, -1], "transition_levels": [{"charges": "+1/-1", "above_valence_band_eV": 5.26, "below_conduction_band_eV": 0.92}]}, "structure": {"cell": {"a": 4.812, "c": 16.017}, "sites": [["Ca", "3a", 0, 0, 0], ["Zn", "3b", 0, 0, 0.5], ["C", "6c", 0, 0, 0.2423], ["O", "18f", 0.0275, 0.2799, 0.2436]], "relaxed_in": "r²SCAN", "starting_structure": "a calculated one from the Materials Project"}, "ground_state": {"method": "r²SCAN", "program": "our DFT code", "energy_above_hull_meV_per_atom": 1, "magnetic_order": "none"}, "notes_on_the_results": {"notes": ["VASP then ran HSE06 on three of the defect's structures and on the perfect cell, with the atoms held. Those are the states that were stable in r²SCAN or might become so, with any other spin that lay lowest in PBEsol but that neither of the two could hold, and the hybrid hasn't tested any other charge. The valence-band top is the perfect cell's highest level, moved by r²SCAN's step from its k-point to the true top, and the gap of 6.2 eV is HSE06's by our DFT code.", "As the Fermi level rises through the gap, the defect's charge goes from +1 to −1. (+1/−1) lies 5.26 eV above the valence-band top and 0.92 eV below the conduction-band bottom. It takes more than one electron at once (negative U), and there the charge 0 lies 0.19 eV higher.", "Counting from the valence-band top, the study from r²SCAN's energies, in the same gap, has (+1/−1) at 5.06 eV.", "At a charge of +1, it has 6 O at 2.44 Å, where Ca had 6 O at 2.36 Å. At a charge of −1, it has 1 C at 2.42 Å and 9 O at 2.48 to 2.91 Å, where Ca had 6 O at 2.36 Å, and lies 0.6 Å off the site, and one O atom has moved 0.8 Å away from the defect's site.", "HSE06 often makes so wide a gap too narrow, by a few tenths of an eV or, in the widest, by over 2 eV, so levels may lie further from one edge or both than is given, and one just inside the true gap may be missed."], "on_the_method": {"known_error": "Twenty donors' levels were 0.13 eV from measured ones on average, but the eight deeper than 0.1 eV were 0.3 off and the worst 1.2."}}, "run_times": {"this_property": ["Our DFT code, r²SCAN single point (10 atoms, 98 k-points): 5 s on 4 vCPUs (AMD EPYC).", "Our DFT code, HSE06 single point with band energies (10 atoms, 4×4×4 k-mesh, bands at 2 k-points): 18 s on 16 vCPUs (AMD EPYC).", "Our DFT code, r²SCAN single point with band energies (10 atoms, 196 k-points, bands at 4 k-points): 7 s on 4 vCPUs (AMD EPYC).", "Our DFT code, r²SCAN DFPT Γ-point phonons, permittivity and Born charges with their ground state (10 atoms, 98 k-points, further k-points of its own for the field's response): 14 s on 16 vCPUs (AMD EPYC).", "pydefect, finite-size charge corrections, 11 runs: 2 s each on 4 vCPUs (AMD EPYC), summing to 22 s.", "Its runs, timed or not, include those on the perfect crystal, and the semilocal search for the defect's structures."]}}